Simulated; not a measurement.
{"formula": "C19H13N", "space_group": "C2/c", "property": "relaxed structure and formation energy", "method": {"name": "r²SCAN+rVV10", "program": "dft", "known_error": "On molecular and organic crystals with hydrogen in our tests, none with a Hubbard U, it put 14 formation energies 0.1 eV per atom below their measured enthalpies, and made volumes 5% too small, on average. Its competing phases and elements may have used any of our builds. Put on one zero, their energies agreed within 0.13 meV per atom in nine of ten, but about one magnetic run in fifty ended in another state."}, "notes": ["A learned potential took the relaxation's first steps, and DFT finished it. No distortion of lower symmetry was looked for, except any that an order of spins or orbitals brings, so the crystal may be unstable against one.", "The hull is built from a list of measured and predicted phases of these elements, in the same method. Most of those were relaxed by a learned potential and then loosely by DFT, which in a few left the potential's cell as it was.", "The formation energy leaves out zero-point energy, which matters with so much hydrogen.", "The cohesive energy is relative to free atoms, and not to free molecules.", "An organic compound can lie far above the hull and still keep, since its bonds change only over high barriers.", "The groups are judged by their atoms' distances, and leave out bonds to metals.", "A label such as C1 counts that element's sites, in the structure's order.", "The formation energy is relative to graphite, H₂ molecules and N₂ molecules.", "Our list of phases has no other structure of this formula, so none was compared.", "In a crystal of molecules, the gap in r²SCAN+rVV10 was typically 35 to 45% narrower than by G₀W₀ in our tests."], "values": {"formation_energy_eV_per_atom": 0.033, "energy_above_hull_meV_per_atom": 174, "cohesive_energy_eV_per_atom": 5.47, "band_gap_eV": 2.01, "gap_is_direct": true, "least_direct_gap_eV": 2.01, "density_g_per_cm3": 1.41, "volume_Å3_per_atom": 9.14, "magnetic_order": "none", "covalent_groups_of_non_metals_per_formula_unit": {"C19H13N": 1}, "dimensions_of_bonding": 0, "is_polar": false, "nearest_neighbours_Å": {"C–H": 1.08, "C–N": 1.34, "C–C": 1.37}, "neighbours": {"C1, C3, C10 and C11": "3 C at 1.39 to 1.48 Å", "C2, C4, C5, C6, C7 and C9": "1 H at 1.08 to 1.09 Å and 2 C at 1.37 to 1.42 Å (C–C–C 119 to 121°)", "C8": "1 H at 1.09 Å, 1 N at 1.34 Å and 1 C at 1.39 Å (N–C–C 124°)", "H1, H2, H3, H4, H5, H6 and H7": "1 C at 1.08 to 1.09 Å", "N": "2 C at 1.34 Å (117° apart)"}, "lowest_mixture_of_other_formulas": [{"formula": "C", "share_of_atoms": 0.5}, {"formula": "CH4", "space_group": "I-43m", "share_of_atoms": 0.379, "formation_energy_eV_per_atom": -0.258, "structure_is_from": "the Materials Project"}, {"formula": "NH3", "space_group": "P2_13", "share_of_atoms": 0.121, "formation_energy_eV_per_atom": -0.365, "structure_is_from": "the Materials Project"}], "energy_above_that_mixture_meV_per_atom": 174}, "structure": {"cell": {"a": 5.991, "b": 20.713, "c": 9.946, "beta": 102.31}, "sites": [["C", "4e", 0, 0.0032, 0.25], ["C", "4e", 0, 0.7952, 0.25], ["C", "4e", 0, 0.9315, 0.25], ["C", "8f", 0.0697, 0.3273, 0.4711], ["C", "8f", 0.0715, 0.3957, 0.4704], ["C", "8f", 0.1114, 0.4296, 0.1009], ["C", "8f", 0.1156, 0.2946, 0.1012], ["C", "8f", 0.1372, 0.1055, 0.1865], ["C", "8f", 0.143, 0.0385, 0.1835], ["C", "8f", 0.1901, 0.1719, 0.8237], ["C", "8f", 0.1914, 0.1023, 0.8234], ["H", "4e", 0, 0.7427, 0.25], ["H", "8f", 0.1074, 0.4819, 0.1016], ["H", "8f", 0.1168, 0.2423, 0.1043], ["H", "8f", 0.2166, 0.3017, 0.5294], ["H", "8f", 0.2216, 0.4209, 0.526], ["H", "8f", 0.2483, 0.1332, 0.1346], ["H", "8f", 0.2576, 0.0139, 0.1297], ["N", "4e", 0, 0.1394, 0.25]], "relaxed_in": "r²SCAN+rVV10", "before_relaxation": {"source": "a measured one from the Crystallography Open Database", "space_group": "C2/c", "cell": {"a": 6.078, "b": 20.921, "c": 10.257, "beta": 102.48}, "sites": [["C", "4e", 0, 0.0028, 0.25], ["C", "4e", 0, 0.7968, 0.25], ["C", "4e", 0, 0.9313, 0.25], ["C", "8f", 0.0606, 0.328, 0.4663], ["C", "8f", 0.0618, 0.3957, 0.4671], ["C", "8f", 0.1169, 0.4292, 0.1024], ["C", "8f", 0.1198, 0.296, 0.1044], ["C", "8f", 0.1281, 0.1037, 0.1848], ["C", "8f", 0.1337, 0.0376, 0.1818], ["C", "8f", 0.1875, 0.1708, 0.822], ["C", "8f", 0.1883, 0.1022, 0.8223], ["H", "4e", 0, 0.7524, 0.25], ["H", "8f", 0.1122, 0.4736, 0.1008], ["H", "8f", 0.1181, 0.2516, 0.1052], ["H", "8f", 0.1837, 0.3055, 0.5144], ["H", "8f", 0.1863, 0.4174, 0.5156], ["H", "8f", 0.2195, 0.126, 0.1384], ["H", "8f", 0.2265, 0.0167, 0.1344], ["N", "4e", 0, 0.1376, 0.25]]}}, "measured": ["Measured at 296 K: a = 6.078 Å, b = 20.921 Å, c = 10.257 Å and β = 102.48° (Zhao et al., Acta Crystallographica E, 2021; COD 2243823). The relaxed volume is 5.3% smaller. In the measured cell, the relaxed fractional coordinates put every atom but H within 0.07 Å of its measured place, and every H within 0.24 Å. A measured place of H is often rough, above all where it was found with X-rays, which hardly see H and put it too near the atom that it is bonded to."], "notes_on_the_results": {"notes": ["Its volume ends 5% smaller than in the measured structure from which it began. The calculation leaves out thermal and zero-point expansion.", "The strongest bonds, judged by their lengths, form separate C₁₉H₁₃N groups, and the shortest contact between those is H–H at 2.27 Å. Between atoms other than H it is C–C at 3.38 Å.", "No moments survive from a start with parallel spins.", "The band gap is direct, at a point near k = (0.48, 0, −0.32). The conduction bands are as low at the zone-boundary point k = (0.5, 0.5, −0.5), to within 0.01 eV. Here k is in the reciprocal axes of the conventional cell."]}, "run_times": {"relaxation_and_ground_state": ["The learned potential PET-MAD, first guess at the structure, which DFT may not use (66 atoms): 32 s on 4 vCPUs (AMD EPYC).", "r²SCAN+rVV10 single point (66 atoms, 20 k-points, spin-polarised): 12 s on 16 vCPUs (Intel Xeon).", "r²SCAN+rVV10 relaxation, 3 runs (66 atoms): from 13 s (20 k-points, 2 steps) to 47 s (20 k-points, 13 steps) on 16 vCPUs (Intel Xeon), summing to 93 s.", "r²SCAN+rVV10 single point with band energies, 2 runs (66 atoms, 20 k-points): 22 s (bands at 29 k-points) and 36 s (bands at 65 k-points) on 16 vCPUs (Intel Xeon).", "Together these used 46 vCPU-minutes."]}}